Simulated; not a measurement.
{"material": "BiSc₀.₅In₀.₅O₃/Ca₀.₅Pb₀.₅Hf₀.₇₅Ti₀.₂₅O₃ on BiSc₀.₅In₀.₅O₃(001)", "family": "junctions of perovskite oxides", "design": {"substrate": "BiSc0.5In0.5O3", "face": "001", "first": "BiSc0.5In0.5O3", "second": "Ca0.5Pb0.5Hf0.75Ti0.25O3"}, "junction": "BiSc₀.₅In₀.₅O₃/Ca₀.₅Pb₀.₅Hf₀.₇₅Ti₀.₂₅O₃ on BiSc₀.₅In₀.₅O₃(001)", "structure": "perovskite", "substrate": "BiSc₀.₅In₀.₅O₃", "face": "(001)", "method": {"program": "dft", "version": "0.2.0 for most permittivities and relaxations of superlattices", "settings": "PAW at 520 eV. Each layer is relaxed in r²SCAN as a strained bulk crystal. Its band edges are those of a dielectric-dependent hybrid, which is PBE0 with its share of exact exchange set once to the inverse of the layer's electronic permittivity in r²SCAN. r²SCAN adds the shifts from a finer k-mesh and from spin–orbit coupling. The potentials at the atoms of an r²SCAN superlattice line up the two layers, whose middles are held while the interfaces relax, and the barriers are the mean of its two interfaces'."}, "check_against_measurements": {"summary": "The barrier for holes was compared with five measured junctions (Schafranek et al., 2011; Treske et al., 2015; Baniecki et al., 2017; Kim et al., 2019; Hoffmann et al., 2026), which are too few for a verdict. Two of the five are photoemission values that their authors think 0.3 and 0.4 eV too small, and two more junctions were left out since laboratories disagree. Its mean error was 0.58 eV in a value, more than the measured values' mean size of 0.34 eV, and 0.43 eV in a change between two junctions, which beats predicting no change (0.73 eV) only through one of the five. Two barriers calculated as 1.1 eV were measured as 0.16 and 0.30 eV, and one calculated as −0.54 eV as 0.15 eV. HSE06, which hadn't been chosen beforehand, did better on the same five, with 0.37 eV in a value and 0.16 eV in a change. The barrier for electrons did worse than predicting no change, with a mean error of 1.2 eV on six junctions, whose values were derived from valence offsets and gaps, or from tunnelling fits that their authors call underestimates (Kim et al., 2017 and 2019; Cho et al., 2021). Alloys and the gaps are unchecked.", "properties": {"barrier for holes": {"bar": "missed, with too few cases, an error in a change of 0.43 eV, against a bar of 0.35 and 0.73 for predicting no change, and an error in a value of 0.58 eV, against a bar of 0.17", "least_change_taken_as_resolved": "0.75 eV"}}, "failed": {"barrier for electrons": "an error in a change of 0.83 eV, against a bar of 0.13 and 0.27 for predicting no change"}}, "warnings": "An alloy is one small ordered cell, the interfaces are undoped, and the atoms don't vibrate. Whether a layer could be grown, or would relax its strain, separate or take another structure, is untested. Each bulk layer keeps a centre of inversion, so a ferroelectric is calculated unpolarised. The superlattice's free planes can polarise. In five junctions with a titanate, barring their moves in the plane changed the r²SCAN line-up by up to 0.05 eV. Relaxed in the DFT code's r²SCAN, eleven alloys' lattice constants lay from 0.1% below to 0.8% above the interpolated ones, so an alloy's strains can be out by that much. Two B cations in equal amounts are in rock-salt order, whose gap may be far from a random alloy's. The layers share an AO plane at one interface and a BO₂ plane at the other, and the barriers are the mean of the two. Those planes leave no charge even where the cations' valences differ, so any electron gas is left out.", "definitions": "The barrier for electrons is the second layer's conduction edge less the first's, and that for holes is the first's valence edge less the second's. Of the four methods, the last is the result, and the only one that the check against measurements speaks of. The substrate only sets the lattice in the plane. Strain is positive under tension, against a lattice that in an alloy is interpolated linearly between calculated ones.", "barriers_from_the_first_layer_into_the_second_eV": {"r²SCAN": {"electrons": -0.706, "holes": -0.256}, "HSE06": {"electrons": -0.44, "holes": -0.325}, "dielectric-dependent hybrid": {"electrons": -0.402, "holes": -0.228}, "that hybrid with spin–orbit coupling": {"electrons": 0.058, "holes": -0.262}}, "calculated_alignment": "between straddling and staggered, as one barrier is under 0.1 eV", "layers": [{"material": "BiSc₀.₅In₀.₅O₃", "is_an_ordered_model_of_an_alloy": true, "strains_along_the_cell_vectors_in_the_plane_percent": [0.0, 0.0], "principal_strains_in_the_plane_percent": [0.0, 0.0], "strain_along_the_growth_percent": -0.22, "mean_bonds_A": {"In–O": 2.181, "Sc–O": 2.12}, "mean_B_O_B_angles_degrees": {"in the plane": 142.0, "across the plane": 140.3}, "electronic_permittivity_r2scan": 5.87, "share_of_exact_exchange": 0.17, "orbitals_of_the_edges_r2scan": {"valence": {"O 2p": 0.806, "In 4d": 0.005, "Bi 6s": 0.176, "Bi 6p": 0.009}, "conduction": {"O 2s": 0.168, "O 2p": 0.131, "In 5s": 0.081, "Sc 4s": 0.01, "Sc 3d": 0.144, "Bi 6p": 0.462}}, "gap_eV": {"r²SCAN": 3.206, "HSE06": 3.887, "dielectric-dependent hybrid": 4.004, "that hybrid with spin–orbit coupling": 3.549}, "structure_before_relaxing_A": {"symbols": ["O", "O", "O", "O", "O", "O", "O", "O", "O", "O", "O", "O", "In", "Sc", "Sc", "In", "Bi", "Bi", "Bi", "Bi"], "cell": [[5.745, 0.0, 0.0], [0.0, 5.745, 0.0], [0.0, 0.0, 8.124]], "positions": [[1.292625, 1.579875, -0.203116], [4.165125, 1.292625, 0.203116], [1.579875, 4.452375, -0.203116], [4.452375, 4.165125, 0.203116], [0.287227, 0.0, 2.031], [2.585273, 2.8725, 2.031], [1.292625, 1.579875, 4.265116], [4.165125, 1.292625, 3.858884], [1.579875, 4.452375, 4.265116], [4.452375, 4.165125, 3.858884], [-0.287227, 0.0, 6.093], [3.159727, 2.8725, 6.093], [0.0, 0.0, 0.0], [2.8725, 2.8725, 0.0], [0.0, 0.0, 4.062], [2.8725, 2.8725, 4.062], [2.8725, 0.0, 2.031], [0.0, 2.8725, 2.031], [2.8725, 0.0, 6.093], [0.0, 2.8725, 6.093]]}, "structure_after_relaxing_A": {"symbols": ["O", "O", "O", "O", "O", "O", "O", "O", "O", "O", "O", "O", "In", "Sc", "Sc", "In", "Bi", "Bi", "Bi", "Bi"], "cell": [[5.745, 0.0, 0.0], [0.0, 5.745, 0.0], [0.037534, 0.0, 8.106059]], "positions": [[1.127803, 1.7991, 7.621073], [3.886975, 1.094854, 0.449912], [1.895559, 4.650146, 7.656147], [4.654732, 3.9459, 0.484986], [0.713197, 0.200927, 2.052198], [2.17807, 3.073427, 2.000832], [1.033242, 1.777646, 4.502942], [3.981535, 1.0734, 3.568044], [1.800999, 4.6716, 4.538016], [4.749292, 3.967354, 3.603117], [5.069337, -0.200927, 6.053862], [3.604464, 2.671573, 6.105227], [-0.0, -0.0, -0.0], [2.8725, 2.8725, -0.0], [0.018767, -0.0, 4.05303], [2.891267, 2.8725, 4.05303], [2.926601, -0.21195, 2.009577], [-0.035334, 2.66055, 2.043452], [2.855933, 0.21195, 6.096482], [0.072868, 3.08445, 6.062607]]}}, {"material": "Ca₀.₅Pb₀.₅Hf₀.₇₅Ti₀.₂₅O₃", "is_an_ordered_model_of_an_alloy": true, "strains_along_the_cell_vectors_in_the_plane_percent": [1.39, 1.39], "principal_strains_in_the_plane_percent": [1.39, 1.39], "strain_along_the_growth_percent": -0.91, "mean_bonds_A": {"Hf–O": 2.09, "Ti–O": 1.998}, "mean_B_O_B_angles_degrees": {"in the plane": 156.0, "across the plane": 152.4}, "electronic_permittivity_r2scan": 5.23, "share_of_exact_exchange": 0.191, "orbitals_of_the_edges_r2scan": {"valence": {"O 2p": 0.75, "Pb 6s": 0.238, "Pb 6p": 0.007}, "conduction": {"O 2p": 0.03, "Hf 5d": 0.167, "Ti 3d": 0.779, "Pb 6p": 0.017}}, "gap_eV": {"r²SCAN": 2.244, "HSE06": 3.122, "dielectric-dependent hybrid": 3.374, "that hybrid with spin–orbit coupling": 3.345}, "structure_before_relaxing_A": {"symbols": ["O", "O", "O", "O", "O", "O", "O", "O", "O", "O", "O", "O", "Hf", "Hf", "Hf", "Ti", "Ca", "Pb", "Ca", "Pb"], "cell": [[5.745, 0.0, 0.0], [0.0, 5.745, 0.0], [0.0, 0.0, 7.946705]], "positions": [[1.292625, 1.579875, -0.198666], [4.165125, 1.292625, 0.198666], [1.579875, 4.452375, -0.198666], [4.452375, 4.165125, 0.198666], [0.287252, 0.0, 1.986676], [2.585248, 2.8725, 1.986676], [1.292625, 1.579875, 4.172018], [4.165125, 1.292625, 3.774686], [1.579875, 4.452375, 4.172018], [4.452375, 4.165125, 3.774686], [-0.287252, 0.0, 5.960028], [3.159752, 2.8725, 5.960028], [0.0, 0.0, 0.0], [2.8725, 2.8725, 0.0], [0.0, 0.0, 3.973352], [2.8725, 2.8725, 3.973352], [2.8725, 0.0, 1.986676], [0.0, 2.8725, 1.986676], [2.8725, 0.0, 5.960028], [0.0, 2.8725, 5.960028]]}, "structure_after_relaxing_A": {"symbols": ["O", "O", "O", "O", "O", "O", "O", "O", "O", "O", "O", "O", "Hf", "Hf", "Hf", "Ti", "Ca", "Pb", "Ca", "Pb"], "cell": [[5.745, 0.0, 0.0], [0.0, 5.745, 0.0], [0.053937, 0.052, 7.939788]], "positions": [[1.31565, 1.664277, 7.592281], [4.073892, 1.20821, 0.40793], [1.725046, 4.58879, 7.531858], [4.483287, 4.132724, 0.347507], [0.563193, -0.000659, 1.989401], [2.501985, 3.068827, 2.059546], [1.396749, 1.602936, 4.277933], [4.122007, 1.319959, 3.612766], [1.676931, 4.477041, 4.327022], [4.402188, 4.194064, 3.661856], [5.235744, 0.052659, 5.950387], [3.296952, 2.728173, 5.880243], [0.0, -0.0, -0.0], [2.8725, 2.8725, 0.0], [0.026969, 0.026, 3.969894], [2.899469, 2.8985, 3.969894], [2.925171, -0.206457, 2.055923], [-0.090475, 2.795288, 2.034569], [2.873767, 0.258457, 5.883865], [0.144412, 3.001712, 5.905219]]}}], "superlattice": {"thicknesses_A": {"BiSc₀.₅In₀.₅O₃": 22.3, "Ca₀.₅Pb₀.₅Hf₀.₇₅Ti₀.₂₅O₃": 25.8}, "atoms_held": [1, 3, 6, 8, 11, 14, 17, 20, 23, 26, 29, 31, 34, 36, 39, 42, 45, 48, 51, 53, 56, 59, 63, 66, 70, 73, 76, 79, 82, 85, 89, 92, 95, 98, 102, 105, 108, 111, 115, 118], "structure_before_relaxing_A": {"symbols": ["O", "O", "O", "O", "O", "O", "O", "O", "O", "O", "O", "O", "O", "O", "O", "O", "O", "O", "O", "O", "O", "O", "O", "O", "O", "O", "O", "O", "O", "O", "O", "O", "O", "In", "In", "In", "Sc", "Sc", "Sc", "Sc", "Sc", "In", "In", "In", "Bi", "Bi", "Bi", "Bi", "Bi", "Bi", "Bi", "Bi", "Bi", "Bi", "Bi", "O", "O", "O", "O", "O", "O", "O", "O", "O", "O", "O", "O", "O", "O", "O", "O", "O", "O", "O", "O", "O", "O", "O", "O", "O", "O", "O", "O", "O", "O", "O", "O", "O", "O", "O", "O", "O", "O", "O", "Hf", "Hf", "Hf", "Hf", "Hf", "Hf", "Hf", "Hf", "Hf", "Hf", "Ti", "Ti", "Ti", "Ca", "Ca", "Ca", "Pb", "Pb", "Pb", "Ca", "Ca", "Ca", "Ca", "Pb", "Pb", "Pb"], "cell": [[5.745, 0.0, 0.0], [0.0, 5.745, 0.0], [0.278514, 0.169, 48.095973]], "positions": [[1.368783, 1.9681, 47.610987], [1.127803, 1.7991, 7.621073], [1.165337, 1.7991, 15.727132], [3.924509, 1.094854, 8.555971], [3.962043, 1.094854, 16.66203], [2.136539, 4.819146, 47.646061], [1.895559, 4.650146, 7.656147], [1.933093, 4.650146, 15.762206], [4.692266, 3.9459, 8.591045], [4.7298, 3.9459, 16.697104], [0.713197, 0.200927, 2.052198], [0.750731, 0.200927, 10.158257], [0.788265, 0.200927, 18.264316], [2.17807, 3.073427, 2.000832], [2.215604, 3.073427, 10.106891], [2.253138, 3.073427, 18.21295], [1.033242, 1.777646, 4.502942], [1.070776, 1.777646, 12.609001], [1.10831, 1.777646, 20.71506], [3.981535, 1.0734, 3.568044], [4.019069, 1.0734, 11.674103], [4.056603, 1.0734, 19.780162], [1.800999, 4.6716, 4.538016], [1.838533, 4.6716, 12.644075], [1.876067, 4.6716, 20.750134], [4.749292, 3.967354, 3.603117], [4.786826, 3.967354, 11.709176], [4.82436, 3.967354, 19.815235], [5.069337, 5.544073, 6.053862], [5.106871, 5.544073, 14.159921], [3.604464, 2.671573, 6.105227], [3.641998, 2.671573, 14.211286], [3.679532, 2.671573, 22.317345], [-0.0, 0.0, -0.0], [5.782534, 5.745, 8.106059], [5.820068, 5.745, 16.212118], [2.910034, 2.8725, 8.106059], [2.947568, 2.8725, 16.212118], [5.763767, 5.745, 4.05303], [5.801301, 5.745, 12.159089], [5.838835, 5.745, 20.265148], [2.891267, 2.8725, 4.05303], [2.928801, 2.8725, 12.159089], [2.966335, 2.8725, 20.265148], [2.926601, 5.53305, 2.009577], [2.964135, 5.53305, 10.115636], [3.001669, 5.53305, 18.221695], [5.709666, 2.66055, 2.043452], [5.7472, 2.66055, 10.149511], [5.784734, 2.66055, 18.25557], [2.855933, 0.21195, 6.096482], [2.893467, 0.21195, 14.202541], [0.072868, 3.08445, 6.062607], [0.110402, 3.08445, 14.168666], [0.147936, 3.08445, 22.274725], [1.378416, 1.625277, 23.929102], [1.432353, 1.677277, 31.86889], [1.48629, 1.729277, 39.808678], [4.190595, 1.22121, 24.684539], [4.244532, 1.27321, 32.624327], [4.298469, 1.32521, 40.564115], [4.073892, 1.20821, 0.40793], [1.787812, 4.54979, 23.868679], [1.841749, 4.60179, 31.808467], [1.895686, 4.65379, 39.748255], [4.59999, 4.145724, 24.624116], [4.653927, 4.197724, 32.563904], [4.707864, 4.249724, 40.503692], [4.483287, 4.132724, 0.347507], [0.679896, 5.757341, 26.26601], [0.733833, 5.809341, 34.205798], [0.78777, 5.861341, 42.145586], [2.618688, 3.081827, 26.336155], [2.672625, 3.133827, 34.275943], [2.726562, 3.185827, 42.215731], [1.513452, 1.615936, 28.554542], [1.567389, 1.667936, 36.49433], [1.621326, 1.719936, 44.434118], [4.23871, 1.332959, 27.889375], [4.292647, 1.384959, 35.829163], [4.346584, 1.436959, 43.768951], [1.793634, 4.490041, 28.603631], [1.847571, 4.542041, 36.543419], [1.901508, 4.594041, 44.483207], [4.518891, 4.207064, 27.938465], [4.572828, 4.259064, 35.878253], [4.626765, 4.311064, 43.818041], [5.29851, 5.758659, 22.287208], [5.352447, 5.810659, 30.226996], [5.406384, 5.862659, 38.166784], [5.460321, 0.169659, 46.106572], [3.413655, 2.741173, 30.156852], [3.467592, 2.793173, 38.09664], [3.521529, 2.845173, 46.036428], [5.861703, 5.758, 24.276609], [5.91564, 5.81, 32.216397], [5.969577, 5.862, 40.156185], [2.989203, 2.8855, 24.276609], [3.04314, 2.9375, 32.216397], [3.097077, 2.9895, 40.156185], [2.8725, 2.8725, -0.0], [5.888672, 5.784, 28.246503], [5.942609, 5.836, 36.186291], [5.996546, 5.888, 44.126079], [3.016172, 2.9115, 28.246503], [3.070109, 2.9635, 36.186291], [3.124046, 3.0155, 44.126079], [3.041874, 5.551543, 26.332532], [3.095811, 5.603543, 34.27232], [3.149748, 5.655543, 42.212108], [5.771228, 2.808288, 26.311178], [5.825165, 2.860288, 34.250966], [5.879102, 2.912288, 42.190754], [2.936533, 0.219457, 22.220686], [2.99047, 0.271457, 30.160474], [3.044407, 0.323457, 38.100262], [3.098344, 0.375457, 46.04005], [0.261115, 3.014712, 30.181828], [0.315052, 3.066712, 38.121616], [0.368989, 3.118712, 46.061404]]}, "structure_after_relaxing_A": {"symbols": ["O", "O", "O", "O", "O", "O", "O", "O", "O", "O", "O", "O", "O", "O", "O", "O", "O", "O", "O", "O", "O", "O", "O", "O", "O", "O", "O", "O", "O", "O", "O", "O", "O", "In", "In", "In", "Sc", "Sc", "Sc", "Sc", "Sc", "In", "In", "In", "Bi", "Bi", "Bi", "Bi", "Bi", "Bi", "Bi", "Bi", "Bi", "Bi", "Bi", "O", "O", "O", "O", "O", "O", "O", "O", "O", "O", "O", "O", "O", "O", "O", "O", "O", "O", "O", "O", "O", "O", "O", "O", "O", "O", "O", "O", "O", "O", "O", "O", "O", "O", "O", "O", "O", "O", "O", "Hf", "Hf", "Hf", "Hf", "Hf", "Hf", "Hf", "Hf", "Hf", "Hf", "Ti", "Ti", "Ti", "Ca", "Ca", "Ca", "Pb", "Pb", "Pb", "Ca", "Ca", "Ca", "Ca", "Pb", "Pb", "Pb"], "cell": [[5.745, 0.0, 0.0], [0.0, 5.745, 0.0], [0.278514, 0.169, 48.095973]], "positions": [[1.422005, 1.972567, 47.841602], [1.127803, 1.7991, 7.621073], [1.148667, 1.806557, 15.745249], [3.924509, 1.094854, 8.555971], [3.944983, 1.087108, 16.665255], [2.238261, 4.890489, 47.742895], [1.895559, 4.650146, 7.656147], [1.924681, 4.648039, 15.755546], [4.692266, 3.9459, 8.591045], [4.720202, 3.952789, 16.7248], [0.711947, 0.207889, 2.082072], [0.750731, 0.200927, 10.158257], [0.777096, 0.225568, 18.258638], [2.22309, 3.083436, 2.007727], [2.215604, 3.073427, 10.106891], [2.260283, 3.05299, 18.208748], [1.038284, 1.787858, 4.483602], [1.070776, 1.777646, 12.609001], [1.133357, 1.758937, 20.664451], [4.018162, 1.103394, 3.554861], [4.019069, 1.0734, 11.674103], [4.020008, 1.036539, 19.796253], [1.800902, 4.671616, 4.559006], [1.838533, 4.6716, 12.644075], [1.751394, 4.589423, 20.809095], [4.745601, 3.973918, 3.619169], [4.786826, 3.967354, 11.709176], [4.871599, 3.889284, 19.962077], [5.066344, 5.546065, 6.06307], [5.106871, 5.544073, 14.159921], [3.606966, 2.672766, 6.114537], [3.641998, 2.671573, 14.211286], [3.603627, 2.619965, 22.311758], [0.064496, -0.060044, 0.009125], [5.782534, 5.745, 8.106059], [5.812753, 5.736893, 16.209656], [2.910034, 2.8725, 8.106059], [2.953226, 2.884059, 16.215262], [5.762017, 5.728507, 4.065486], [5.801301, 5.745, 12.159089], [5.839968, 5.771565, 20.30368], [2.90546, 2.887038, 4.063218], [2.928801, 2.8725, 12.159089], [2.95566, 2.878167, 20.274554], [2.937552, 5.567334, 1.977185], [2.964135, 5.53305, 10.115636], [2.991898, 5.563419, 18.220924], [5.714681, 2.591832, 2.062881], [5.7472, 2.66055, 10.149511], [5.823004, 2.631274, 18.274771], [2.853517, 0.213364, 6.104885], [2.893467, 0.21195, 14.202541], [0.074597, 3.084397, 6.051964], [0.110402, 3.08445, 14.168666], [0.15727, 3.2161, 22.094275], [1.36373, 1.626598, 23.817183], [1.432353, 1.677277, 31.86889], [1.500175, 1.714199, 39.790528], [4.166345, 1.201708, 24.720357], [4.244532, 1.27321, 32.624327], [4.318979, 1.347479, 40.571937], [3.983604, 1.197779, 0.505016], [1.753975, 4.522272, 23.863615], [1.841749, 4.60179, 31.808467], [1.887149, 4.645813, 39.742051], [4.571359, 4.160238, 24.666524], [4.653927, 4.197724, 32.563904], [4.682848, 4.270393, 40.508682], [4.628621, 3.958647, 0.465352], [0.687761, 5.746192, 26.250254], [0.733833, 5.809341, 34.205798], [0.797278, 5.897415, 42.140243], [2.623329, 3.059358, 26.348284], [2.672625, 3.133827, 34.275943], [2.735716, 3.168946, 42.210562], [1.532179, 1.606923, 28.563189], [1.567389, 1.667936, 36.49433], [1.643591, 1.714619, 44.402267], [4.255033, 1.330834, 27.898783], [4.292647, 1.384959, 35.829163], [4.372961, 1.442376, 43.748875], [1.808316, 4.484785, 28.597465], [1.847571, 4.542041, 36.543419], [1.933706, 4.594783, 44.447007], [4.533935, 4.205804, 27.933148], [4.572828, 4.259064, 35.878253], [4.617071, 4.322885, 43.824219], [5.221443, 5.563119, 22.282222], [5.361702, 5.794725, 30.223419], [5.406384, 5.862659, 38.166784], [5.490202, 0.319901, 46.086145], [3.424865, 2.743996, 30.164361], [3.467592, 2.793173, 38.09664], [3.505614, 2.803222, 46.052589], [5.83475, 5.799452, 24.264416], [5.91564, 5.81, 32.216397], [5.97304, 5.851666, 40.155809], [2.9736, 2.88236, 24.286283], [3.04314, 2.9375, 32.216397], [3.09062, 2.992555, 40.140634], [2.844538, 2.906662, -0.035446], [5.890179, 5.798567, 28.233299], [5.942609, 5.836, 36.186291], [6.002942, 5.822184, 44.123818], [3.001597, 2.908801, 28.249863], [3.070109, 2.9635, 36.186291], [3.065413, 3.013769, 44.087356], [3.049938, 5.538701, 26.34835], [3.095811, 5.603543, 34.27232], [3.157785, 5.665629, 42.208932], [5.742831, 2.853184, 26.303937], [5.825165, 2.860288, 34.250966], [5.82164, 2.842689, 42.192066], [2.904785, 0.25463, 22.28532], [2.995119, 0.267649, 30.162194], [3.044407, 0.323457, 38.100262], [3.147067, 0.375211, 45.958678], [0.249681, 3.025896, 30.178825], [0.315052, 3.066712, 38.121616], [0.253633, 2.924284, 46.058586]]}}, "run_times": ["r²SCAN relaxation of a strained layer in the DFT code, 4 runs (20 atoms): 72 to 172 s each on 16 vCPUs (AMD EPYC, Intel Xeon).", "r²SCAN bands and permittivity of a strained layer in the DFT code, 2 runs (20 atoms): 118 to 309 s each on 16 vCPUs (AMD EPYC, Intel Xeon).", "r²SCAN, HSE06, dielectric-dependent hybrid and spin–orbit levels of a strained layer in the DFT code, 2 runs (20 atoms): 145 to 266 s each on 16 vCPUs (AMD EPYC, Intel Xeon).", "r²SCAN relaxation of the superlattice (120 atoms): 389 s on 16 vCPUs (Intel Xeon)."]}